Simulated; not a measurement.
{"formula": "CaMg2", "space_group": "P6_3/mmc", "property": "a calculation that gave no result", "of": "the formation energy and the cohesive energy", "method": {"name": "the RPA on formation and cohesion, starting from the crystal as relaxed in r²SCAN", "program": "VASP 6.6.1", "in_general": "Exact exchange plus correlation in the random-phase approximation (RPA), on r²SCAN's orbitals, for the relaxed crystal, its elements and most free atoms, without vibrations. It takes metals and magnets. In our tests it missed 41 measured formation enthalpies by 0.05 eV per atom on average, and r²SCAN by 0.07. Twelve light insulators' cohesive energies were 0.1 to 0.4 eV per atom below the measurements in Goldzak et al. (2022). VASP gives the exchange and correlation energies. In a second check, our DFT code repeats them for the crystal and most elements, but no free atom. Our own scripts combine and extrapolate runs with several cutoffs, k-meshes, boxes and frozen cores."}, "notes": ["Its times may leave out other runs that it had begun."], "structure": {"cell": {"a": 6.232, "c": 10.083}, "sites": [["Ca", "4f", "1/3", "2/3", 0.0619], ["Mg", "2a", 0, 0, 0], ["Mg", "6h", 0.8315, 0.663, 0.25]], "relaxed_in": "r²SCAN", "starting_structure": "a measured one from the Crystallography Open Database"}, "notes_on_the_results": {"notes": ["It was stopped before it finished."]}, "run_times": {"this_calculation": ["Choice of k-meshes: 1 s on 4 vCPUs (AMD EPYC).", "VASP, r²SCAN ground state (12 atoms, 864 k-points): 9.5 min on 16 vCPUs (AMD EPYC).", "VASP, RPA@r²SCAN total energy with its ground state, unfinished (12 atoms, 2×2×2 k-mesh, 540 eV cutoff, all bands, 360 eV response cutoff): 4.9 h on 32 vCPUs (Intel Xeon).", "Together these used 158 vCPU-hours."]}}